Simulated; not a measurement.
{"material": "P4₂/mnm TaO₂(110) on Fm-3m NbC(100)", "family": "joints between two conductors", "design": {"substrate": "NbC", "film": "TaO2", "fit": 1}, "method": "One abrupt interface between two stoichiometric slabs in vacuum, at 0 K, with the film strained to the substrate. Indices are on the axes of each space group's standard setting. Each crystal was relaxed beforehand in r²SCAN+rVV10 in VASP. The learned potential PET-MAD ranked its faces and endings, and with D3 chose the arrangement, and but for magnetic metals and some other magnets set the film's thinning and inner displacements and each slab's far face, which DFT holds as they are. r²SCAN+rVV10 in our DFT code (PAW, 480 eV, dipole correction) relaxed up to 6 Å on each side of the interface, and the same atoms of each slab alone, for up to three pairs of endings. The values are those of the pair with the highest work of separation less the cost of its two cuts, which is the potential's less what the bare slabs gain in DFT.", "check_against_measurements": {"summary": "The works were compared with published values for 30 pairs. The 6 pairs of solid elements, whose values rest on estimated surface energies, were 0.27 J/m² off (root mean square), but the 24 of a metal on a carbide, nitride or boride, mostly measured as liquid drops and then raised by 28% (the median by which the solid metals' calculated surface energies exceed their liquids' measured surface tensions), were 1.3 J/m² too high on average, and their differences hardly beat predicting none (1.15 against 1.26 J/m²). The work functions of 41 faces, nearly all of elements, were 0.31 eV off, and 0.11 eV too low on average. Works between other compounds, and the distance, are unchecked. About a fifth of the library was added after this comparison: most of its magnets, ordered alloys and semimetals, every crystal of over 24 atoms, and those with Pr, Nd or a noble gas.", "properties": {"work of separation": {"bar": "missed, with an error in a change of 1.18 J/m², against a bar of 0.45 and 1.44 for predicting no change", "least_change_taken_as_resolved": "1.45 J/m²"}, "contact potential": {"bar": "missed, with an error in a change of 0.41 eV, against a bar of 0.30 and 0.82 for predicting no change", "least_change_taken_as_resolved": "0.45 eV"}}}, "warnings": ["Nothing tests how far the two crystals would react in time, or whether this interface could be grown. Other faces, endings or oxygen contents can give very different values."], "caution": "Some of these results are doubtful; see the notes after them.", "substrate": {"formula": "NbC", "space_group": "Fm-3m", "lattice_lengths_A": [4.475, 4.475, 4.475], "face": "(100)", "cells_in_the_ending": 1, "outer_planes_before_relaxing": "NbC, NbC at 2.2 Å", "on_the_relaxed_bare_face": "each element's outermost atom lies at a depth of 0.0 Å for C and 0.2 Å for Nb", "bare_work_function_eV": 3.63}, "film": {"formula": "TaO2", "space_group": "P4_2/mnm", "lattice_lengths_A": [4.948, 4.948, 2.853], "face": "(110)", "cells_in_the_ending": 1, "outer_planes_before_relaxing": "O, Ta₂O₂ at 1.5 Å", "on_the_relaxed_bare_face": "each element's outermost atom lies at a depth of 0.0 Å for O and 1.2 Å for Ta", "note": "The lattice lengths are the unstrained crystal's, and the bare levels the strained film's.", "bare_work_function_eV": 3.77}, "fit": "5 cells of TaO₂(110) on 10 of NbC(100), with [1-10] along [01-3], in 100.1 Å² and 240 atoms; the film is strained by +1.1% and −0.8% in the plane and +0.4% along its normal", "values": {"work_of_separation_J_per_m2": 1.21, "shortest_distance_across_A": 2.1, "contact_potential_eV": 0.14}, "standard_errors": {}, "definitions": {"work_of_separation_J_per_m2": "The energy to part the interface into two relaxed slabs, with the film still strained.", "shortest_distance_across_A": "The shortest distance between an atom of the substrate and one of the film.", "contact_potential_eV": "The film's work function less the substrate's, on the bare faces that join."}, "search": ["the learned potential PET-MAD, with D3's dispersion, relaxed 32 placings, and has a work of separation of 1.16 J/m² for this one", "NbC ends, before relaxing and in one cell of its face, in NbC, NbC at 2.2 Å", "TaO₂ ends, before relaxing and in one cell of its face, in O, Ta₂O₂ at 1.5 Å"], "other_endings": [], "bonding": "shortest distance across 2.10 Å (Ta–C, the film's atom first); contacts within 1.17 times their covalent radii and 0.7 Å of both atoms' shortest: Ta–C 4.0 per nm² at 2.10–2.22 Å, O–Nb 4.0 per nm² at 2.15–2.38 Å, Ta–Nb 1.0 per nm² at 3.29 Å", "structure": {"cell_A": [[3.164, 6.329, 0.0], [-12.657, 6.329, 0.0], [0.0, 0.0, 40.32]], "symbols": "Nb C Nb C Nb C Nb C Nb C Nb C Nb C Nb C Nb C Nb C Nb C Nb C Nb C Nb C Nb C Nb C Nb C Nb C Nb C Nb C Nb C Nb C Nb C Nb C Nb C Nb C Nb C Nb C Nb C Nb C Nb C Nb C Nb C Nb C Nb C Nb C Nb C Nb C Nb C Nb C Nb C Nb C Nb C Nb C Nb C Nb C Nb C Nb C Nb C Nb C Nb C Nb C Nb C Nb C Nb C Nb C Nb C Nb C Nb C Nb C O Ta Ta O O O O Ta Ta O O O O Ta Ta O O O O Ta Ta O O O O Ta Ta O O O O Ta Ta O O O O Ta Ta O O O O Ta Ta O O O O Ta Ta O O O O Ta Ta O O O O Ta Ta O O O O Ta Ta O O O O Ta Ta O O O O Ta Ta O O O O Ta Ta O O O O Ta Ta O O O O Ta Ta O O O O Ta Ta O O O O Ta Ta O O O O Ta Ta O O O", "substrate_atoms": 120, "positions_from_the_learned_potential_A": [[-7.91, 7.91, 7.16], [-9.49, 6.33, 6.94], [-9.49, 6.33, 9.28], [-7.91, 7.91, 9.22], [-7.91, 7.91, 11.47], [-9.49, 6.33, 11.47], [-9.51, 6.34, 13.77], [-7.91, 7.9, 13.69], [-7.89, 7.95, 15.92], [-9.49, 6.34, 15.95], [-9.46, 6.31, 18.06], [-7.93, 7.95, 18.2], [-7.91, 11.08, 7.16], [-9.49, 9.49, 6.94], [-9.49, 9.49, 9.28], [-7.91, 11.07, 9.22], [-7.91, 11.08, 11.47], [-9.49, 9.49, 11.47], [-9.48, 9.48, 13.8], [-7.92, 11.08, 13.73], [-7.93, 11.07, 16.01], [-9.5, 9.51, 16.05], [-9.4, 9.42, 18.15], [-7.9, 11.09, 18.42], [-4.74, 4.75, 7.16], [-6.32, 3.16, 6.94], [-6.33, 3.16, 9.28], [-4.74, 4.75, 9.22], [-4.75, 4.75, 11.47], [-6.33, 3.16, 11.47], [-3.16, 9.49, 13.76], [-4.74, 4.74, 13.65], [-4.77, 4.75, 15.85], [-3.15, 9.46, 15.96], [-6.31, 3.2, 18.02], [-4.77, 4.75, 18.02], [-4.74, 7.91, 7.16], [-6.32, 6.33, 6.94], [-6.33, 6.33, 9.28], [-4.74, 7.91, 9.22], [-4.75, 7.91, 11.47], [-6.33, 6.33, 11.47], [-6.33, 6.33, 13.74], [-4.75, 7.91, 13.75], [-4.77, 7.93, 16.04], [-6.35, 6.34, 15.92], [-6.36, 6.31, 18.06], [-4.77, 7.94, 18.47], [-7.91, 4.75, 7.16], [-6.32, 9.49, 6.94], [-6.33, 9.49, 9.28], [-7.91, 4.75, 9.22], [-7.91, 4.75, 11.47], [-6.33, 9.49, 11.47], [-6.34, 9.5, 13.75], [-7.92, 4.75, 13.67], [-7.92, 4.73, 15.88], [-6.33, 9.5, 15.97], [-6.33, 9.56, 18.11], [-7.9, 4.73, 18.12], [-1.58, 4.75, 7.16], [-3.16, 3.16, 6.94], [-3.16, 3.16, 9.28], [-1.58, 4.75, 9.22], [-1.58, 4.75, 11.47], [-3.16, 3.16, 11.47], [-3.16, 3.16, 13.76], [-1.57, 4.74, 13.71], [-1.52, 4.77, 15.98], [-3.16, 3.17, 15.95], [-3.19, 3.21, 18.06], [-1.61, 4.73, 18.25], [-1.58, 7.91, 7.16], [-3.16, 6.33, 6.94], [-3.16, 6.33, 9.28], [-1.58, 7.91, 9.22], [-1.58, 7.91, 11.47], [-3.16, 6.33, 11.47], [-3.15, 6.33, 13.76], [-1.58, 7.91, 13.76], [-1.55, 7.86, 16.06], [-3.17, 6.33, 15.96], [-3.21, 6.27, 18.03], [-1.56, 7.85, 18.49], [-11.07, 7.91, 7.16], [-12.65, 6.33, 6.94], [-12.66, 6.33, 9.28], [-11.07, 7.91, 9.22], [-11.08, 7.91, 11.47], [-12.66, 6.33, 11.47], [-12.63, 6.35, 13.79], [-11.07, 7.93, 13.7], [-11.08, 7.96, 15.95], [-9.49, 12.64, 16.05], [-12.57, 6.37, 18.17], [-11.06, 7.96, 18.18], [1.59, 4.75, 7.16], [0.0, 3.16, 6.94], [0.0, 3.16, 9.28], [1.58, 4.75, 9.22], [1.58, 4.75, 11.47], [0.0, 3.16, 11.47], [-0.02, 3.14, 13.79], [1.58, 4.75, 13.73], [1.57, 4.75, 15.85], [-0.01, 3.16, 16.03], [-0.15, 3.1, 18.17], [1.63, 5.26, 19.55], [-1.58, 1.58, 7.16], [0.0, 6.33, 6.94], [0.0, 6.33, 9.28], [-1.58, 1.58, 9.22], [-1.58, 1.58, 11.47], [0.0, 6.33, 11.47], [-0.02, 6.35, 13.77], [-1.58, 1.57, 13.7], [-1.59, 1.53, 15.96], [0.03, 6.31, 16.04], [0.05, 6.32, 18.28], [-1.58, 1.62, 18.2], [0.46, 5.9, 33.38], [-1.12, 2.73, 31.8], [-0.81, 6.54, 32.12], [-3.03, 2.08, 32.24], [-1.75, 4.65, 32.24], [0.45, 5.9, 30.63], [-1.14, 2.72, 29.96], [0.45, 5.89, 28.48], [-2.4, 3.36, 28.41], [-1.5, 5.15, 28.55], [-0.14, 7.89, 28.54], [-1.13, 2.73, 26.95], [0.45, 5.89, 26.46], [-1.04, 2.67, 24.96], [-0.77, 6.5, 24.99], [-3.09, 2.06, 25.03], [-1.78, 4.68, 25.01], [0.42, 5.9, 23.65], [-1.45, 2.84, 23.05], [0.46, 5.93, 21.28], [-2.37, 3.57, 21.46], [-1.53, 5.38, 21.45], [-0.17, 7.9, 21.44], [-0.91, 2.89, 20.48], [-2.07, 7.17, 33.38], [-3.65, 4.0, 31.8], [-3.34, 7.8, 32.12], [-5.56, 3.35, 32.24], [-4.28, 5.92, 32.24], [-2.08, 7.16, 30.63], [-3.67, 3.98, 29.96], [-2.09, 7.15, 28.48], [-4.93, 4.62, 28.41], [-4.03, 6.42, 28.55], [-2.67, 9.16, 28.54], [-3.66, 4.0, 26.95], [-2.08, 7.16, 26.46], [-3.74, 4.03, 24.93], [-3.43, 7.83, 24.94], [-5.61, 3.26, 25.0], [-4.24, 5.99, 25.03], [-2.08, 7.16, 23.78], [-3.75, 4.08, 22.9], [-1.87, 7.25, 20.53], [-4.99, 4.73, 21.38], [-3.92, 6.51, 21.02], [-2.79, 9.13, 20.95], [-3.66, 3.83, 20.12], [-4.61, 8.43, 33.38], [-6.18, 5.26, 31.8], [-5.87, 9.07, 32.12], [-8.09, 4.61, 32.24], [-6.81, 7.18, 32.24], [-4.61, 8.43, 30.63], [-6.2, 5.25, 29.96], [-4.62, 8.42, 28.48], [-7.46, 5.89, 28.41], [-6.57, 7.68, 28.55], [-5.2, 10.42, 28.54], [-6.2, 5.26, 26.95], [-4.62, 8.42, 26.46], [-6.23, 5.28, 24.97], [-6.05, 9.14, 24.89], [-8.17, 4.51, 24.96], [-6.78, 7.29, 24.98], [-4.64, 8.43, 23.67], [-6.07, 5.27, 23.0], [-4.73, 8.38, 20.52], [-7.44, 5.67, 21.54], [-6.52, 7.71, 21.45], [-5.18, 10.28, 21.45], [-6.22, 5.56, 20.04], [-7.14, 9.7, 33.38], [-8.71, 6.53, 31.8], [-8.4, 10.33, 32.12], [-10.63, 5.88, 32.24], [-9.34, 8.45, 32.24], [-7.14, 9.69, 30.63], [-8.74, 6.51, 29.96], [-7.15, 9.69, 28.48], [-10.0, 7.15, 28.41], [-9.1, 8.95, 28.55], [-7.73, 11.69, 28.54], [-8.73, 6.53, 26.95], [-7.15, 9.69, 26.46], [-8.66, 6.5, 24.94], [-8.41, 10.32, 24.89], [-10.65, 5.84, 24.95], [-9.32, 8.47, 25.0], [-7.15, 9.66, 23.32], [-8.72, 6.52, 22.91], [-7.16, 9.55, 21.23], [-10.06, 7.01, 21.42], [-9.13, 9.0, 21.13], [-7.81, 11.53, 21.44], [-8.81, 6.34, 20.2], [-9.67, 10.97, 33.38], [-11.24, 7.8, 31.8], [1.72, 5.27, 32.12], [-0.5, 0.82, 32.24], [0.78, 3.38, 32.24], [-9.67, 10.96, 30.63], [-11.27, 7.78, 29.96], [-9.68, 10.95, 28.48], [0.13, 2.09, 28.41], [1.03, 3.89, 28.55], [2.39, 6.63, 28.54], [-11.26, 7.79, 26.95], [-9.68, 10.95, 26.46], [-11.35, 7.84, 24.96], [1.88, 5.17, 24.9], [-0.6, 0.68, 25.07], [0.81, 3.53, 25.07], [-9.67, 10.92, 23.38], [-10.96, 7.75, 23.03], [-9.85, 11.01, 21.23], [0.11, 2.11, 22.03], [1.01, 3.92, 21.87], [2.32, 6.65, 21.86], [-11.56, 7.63, 20.54]], "relaxed_positions_A": [[-7.91, 7.91, 7.16], [-9.49, 6.33, 6.94], [-9.49, 6.33, 9.28], [-7.91, 7.91, 9.22], [-7.91, 7.91, 11.47], [-9.49, 6.33, 11.47], [-9.5, 6.33, 13.73], [-7.91, 7.91, 13.68], [-7.9, 7.92, 15.9], [-9.5, 6.33, 15.93], [-9.45, 6.29, 18.04], [-7.92, 7.93, 18.13], [-7.91, 11.08, 7.16], [-9.49, 9.49, 6.94], [-9.49, 9.49, 9.28], [-7.91, 11.07, 9.22], [-7.91, 11.08, 11.47], [-9.49, 9.49, 11.47], [-9.5, 9.49, 13.74], [-7.91, 11.07, 13.71], [-7.93, 11.08, 15.95], [-9.49, 9.49, 16.0], [-9.42, 9.39, 18.12], [-7.92, 11.06, 18.36], [-4.74, 4.75, 7.16], [-6.32, 3.16, 6.94], [-6.33, 3.16, 9.28], [-4.74, 4.75, 9.22], [-4.75, 4.75, 11.47], [-6.33, 3.16, 11.47], [-3.15, 9.49, 13.72], [-4.74, 4.75, 13.66], [-4.77, 4.76, 15.85], [-3.16, 9.48, 15.94], [-6.3, 3.21, 18.01], [-4.77, 4.76, 18.01], [-4.74, 7.91, 7.16], [-6.32, 6.33, 6.94], [-6.33, 6.33, 9.28], [-4.74, 7.91, 9.22], [-4.75, 7.91, 11.47], [-6.33, 6.33, 11.47], [-6.34, 6.32, 13.7], [-4.75, 7.91, 13.71], [-4.76, 7.93, 15.95], [-6.34, 6.34, 15.9], [-6.35, 6.31, 18.04], [-4.77, 7.94, 18.41], [-7.91, 4.75, 7.16], [-6.32, 9.49, 6.94], [-6.33, 9.49, 9.28], [-7.91, 4.75, 9.22], [-7.91, 4.75, 11.47], [-6.33, 9.49, 11.47], [-6.33, 9.5, 13.7], [-7.91, 4.74, 13.67], [-7.92, 4.74, 15.88], [-6.34, 9.5, 15.95], [-6.35, 9.54, 18.09], [-7.88, 4.73, 18.1], [-1.58, 4.75, 7.16], [-3.16, 3.16, 6.94], [-3.16, 3.16, 9.28], [-1.58, 4.75, 9.22], [-1.58, 4.75, 11.47], [-3.16, 3.16, 11.47], [-3.16, 3.17, 13.73], [-1.58, 4.75, 13.7], [-1.53, 4.75, 15.95], [-3.16, 3.16, 15.93], [-3.2, 3.22, 18.05], [-1.6, 4.75, 18.24], [-1.58, 7.91, 7.16], [-3.16, 6.33, 6.94], [-3.16, 6.33, 9.28], [-1.58, 7.91, 9.22], [-1.58, 7.91, 11.47], [-3.16, 6.33, 11.47], [-3.16, 6.32, 13.72], [-1.58, 7.9, 13.72], [-1.55, 7.86, 15.96], [-3.15, 6.33, 15.95], [-3.2, 6.28, 18.02], [-1.57, 7.87, 18.41], [-11.07, 7.91, 7.16], [-12.65, 6.33, 6.94], [-12.66, 6.33, 9.28], [-11.07, 7.91, 9.22], [-11.08, 7.91, 11.47], [-12.66, 6.33, 11.47], [-12.65, 6.33, 13.75], [-11.08, 7.91, 13.7], [-11.1, 7.93, 15.93], [-9.49, 12.65, 16.01], [-12.57, 6.35, 18.16], [-11.05, 7.94, 18.14], [1.59, 4.75, 7.16], [0.0, 3.16, 6.94], [0.0, 3.16, 9.28], [1.58, 4.75, 9.22], [1.58, 4.75, 11.47], [0.0, 3.16, 11.47], [-0.02, 3.16, 13.74], [1.58, 4.75, 13.74], [1.57, 4.75, 15.88], [0.0, 3.16, 16.0], [-0.16, 3.13, 18.19], [1.61, 5.3, 19.5], [-1.58, 1.58, 7.16], [0.0, 6.33, 6.94], [0.0, 6.33, 9.28], [-1.58, 1.58, 9.22], [-1.58, 1.58, 11.47], [0.0, 6.33, 11.47], [0.0, 6.34, 13.72], [-1.58, 1.58, 13.7], [-1.57, 1.56, 15.95], [0.02, 6.32, 16.01], [0.03, 6.37, 18.24], [-1.58, 1.63, 18.16], [0.44, 5.92, 33.35], [-1.14, 2.75, 31.77], [-0.83, 6.56, 32.09], [-3.05, 2.1, 32.21], [-1.77, 4.67, 32.21], [0.44, 5.92, 30.6], [-1.16, 2.74, 29.93], [0.43, 5.91, 28.45], [-2.42, 3.38, 28.38], [-1.52, 5.17, 28.52], [-0.16, 7.91, 28.51], [-1.15, 2.75, 26.92], [0.43, 5.91, 26.43], [-1.06, 2.69, 24.92], [-0.77, 6.51, 24.95], [-3.14, 2.05, 25.03], [-1.78, 4.73, 25.0], [0.42, 5.92, 23.6], [-1.51, 2.84, 23.0], [0.44, 5.99, 21.25], [-2.37, 3.61, 21.43], [-1.56, 5.41, 21.44], [-0.22, 7.93, 21.42], [-0.92, 2.92, 20.43], [-2.09, 7.19, 33.35], [-3.67, 4.02, 31.77], [-3.36, 7.82, 32.09], [-5.58, 3.37, 32.21], [-4.3, 5.93, 32.21], [-2.1, 7.18, 30.6], [-3.69, 4.0, 29.93], [-2.1, 7.17, 28.45], [-4.95, 4.64, 28.38], [-4.05, 6.44, 28.52], [-2.69, 9.18, 28.51], [-3.68, 4.02, 26.92], [-2.1, 7.18, 26.43], [-3.68, 4.0, 24.89], [-3.44, 7.83, 24.92], [-5.6, 3.31, 24.98], [-4.27, 5.97, 25.0], [-2.1, 7.18, 23.75], [-3.77, 4.08, 22.9], [-1.94, 7.25, 20.5], [-4.99, 4.73, 21.38], [-3.96, 6.52, 21.1], [-2.82, 9.13, 20.87], [-3.72, 3.78, 20.13], [-4.62, 8.45, 33.35], [-6.2, 5.28, 31.77], [-5.89, 9.09, 32.09], [-8.11, 4.63, 32.21], [-6.83, 7.2, 32.21], [-4.63, 8.45, 30.6], [-6.22, 5.27, 29.93], [-4.64, 8.44, 28.45], [-7.48, 5.91, 28.38], [-6.58, 7.7, 28.52], [-5.22, 10.44, 28.51], [-6.21, 5.28, 26.92], [-4.64, 8.44, 26.43], [-6.3, 5.31, 24.94], [-6.07, 9.16, 24.87], [-8.19, 4.52, 24.98], [-6.8, 7.3, 24.98], [-4.66, 8.45, 23.66], [-6.08, 5.28, 22.97], [-4.72, 8.33, 20.48], [-7.5, 5.57, 21.53], [-6.51, 7.7, 21.49], [-5.21, 10.19, 21.43], [-6.21, 5.64, 20.09], [-7.16, 9.72, 33.35], [-8.73, 6.55, 31.77], [-8.42, 10.35, 32.09], [-10.64, 5.9, 32.21], [-9.36, 8.47, 32.21], [-7.16, 9.71, 30.6], [-8.75, 6.53, 29.93], [-7.17, 9.7, 28.45], [-10.02, 7.17, 28.38], [-9.12, 8.97, 28.52], [-7.75, 11.71, 28.51], [-8.75, 6.55, 26.92], [-7.17, 9.71, 26.43], [-8.7, 6.53, 24.89], [-8.44, 10.35, 24.88], [-10.67, 5.87, 24.93], [-9.33, 8.5, 24.97], [-7.16, 9.67, 23.3], [-8.74, 6.49, 22.87], [-7.21, 9.47, 21.27], [-10.14, 6.93, 21.39], [-9.13, 9.06, 21.02], [-7.83, 11.51, 21.4], [-8.8, 6.37, 20.2], [-9.69, 10.98, 33.35], [-11.26, 7.81, 31.77], [1.7, 5.29, 32.09], [-0.52, 0.84, 32.21], [0.76, 3.4, 32.21], [-9.69, 10.98, 30.6], [-11.29, 7.8, 29.93], [-9.7, 10.97, 28.45], [0.11, 2.11, 28.38], [1.01, 3.91, 28.52], [2.38, 6.65, 28.51], [-11.28, 7.81, 26.92], [-9.7, 10.97, 26.43], [-11.39, 7.88, 24.9], [1.87, 5.19, 24.87], [-0.62, 0.69, 25.03], [0.8, 3.56, 25.04], [-9.7, 10.94, 23.34], [-10.94, 7.8, 22.97], [-9.92, 11.07, 21.18], [0.1, 2.16, 22.03], [0.95, 3.95, 21.84], [2.32, 6.72, 21.82], [-11.57, 7.69, 20.5]], "largest_force_eV_per_A": 0.065}, "notes_on_the_results": {"warnings": ["The joined cell has rearranged, moving an atom of C in NbC by 1.4 Å, and another search could end elsewhere.", "The crystals have begun to react or mix, and the values include that. These atoms have lost at least half of their shortest bonds to their own crystal, and are bonded to the other: 1 C of NbC (from Nb to Ta)."]}, "run_times": ["structure search with the learned potential PET-MAD and D3 (240 atoms): 605 s on 16 vCPUs (AMD EPYC).", "r²SCAN+rVV10 relaxation of a slab in our DFT code, 3 runs (120 to 240 atoms): 112 to 1,271 s each on 16 vCPUs (Intel Xeon).", "r²SCAN+rVV10 single point of a slab in our DFT code (240 atoms): 272 s on 60 vCPUs (Intel Xeon).", "r²SCAN+rVV10 single point of a slab in our DFT code, 2 runs (120 atoms): 60 to 192 s each on 16 vCPUs (Intel Xeon)."]}